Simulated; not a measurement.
{"formula": "PdAuSn4", "space_group": "P4/mmm", "property": "optical response and colour of a metal", "method": {"name": "r²SCAN", "program": "dft", "known_error": "In our tests on 21 metals, its reflectance near 633 nm missed the measured one by 4 percentage points in the median, but by 19 to 28 in copper, TiN and AuAl₂, and in an earlier test by 38 in VN."}, "notes": ["The spectrum is that of independent particles, without local fields or spin–orbit coupling. The free electrons' damping isn't calculated, but taken as 0.1 eV. The transitions between bands are smeared by 0.1 eV, and their lifetimes, which would smooth peaks and dips, are left out.", "A reflectance is a flat surface's at normal incidence, and the colour is that of its mirror reflection in daylight. They and ε are means over polarisations. The film is free-standing and has that mean ε, and the sunlight is AM1.5G. The sphere is far smaller than the wavelength, and a value for a range is a mean over photon energy.", "The lowest plasmon is taken as the first energy at which ε₁ rises through zero with an ε₂ under 2, or under 5 if that zero is sharp. The strongest peak of energy loss can lie far higher. Over 8 eV ε₁ often grazes zero, so the plasmon can be many eV wide, and another zero could have counted. Its energy hasn't been tested against measurement.", "The remaining notes are on the crystal's structure and ground state.", "r²SCAN puts grey tin, the reference for Sn, about 0.1 eV per atom too far below white tin, the metal (against the real difference in Mehl et al., arXiv:2010.07168). So a metal's formation energy can be about 0.1 eV too high for each Sn atom, as our fit to measured intermetallics also finds, with a wide scatter. That changes its energy above the hull only where elemental Sn is a competing phase."], "values": {"unscreened_plasma_energy_of_free_electrons_eV": 6.77, "least_unscreened_plasma_energy_over_polarisations_eV": 6.71, "polarisation_of_plasmon_and_onset": "none, as they are those of the mean ε", "lowest_plasmon_eV": 13.04, "interband_onset_eV": null, "reflectance_percent": {"450 nm": 60, "550 nm": 71, "633 nm": 77, "650 nm": 77}, "permittivity_at_633_nm": {"ε1": -21, "ε2": 18}, "interband_ε2": {"0.5 eV": 47, "0.75 eV": 43, "1 eV": 28, "1.25 eV": 31, "1.5 eV": 43, "2 eV": 17, "3 eV": 12, "5 eV": 5.3}, "plasmonic_quality_−ε1/ε2_at_633_nm": 1.1, "colour_CIELAB": {"L*": 87, "a*": 2, "b*": 9, "C*": 9}, "sunlight_absorbed_by_an_opaque_piece_percent": 27, "daylight_through_a_10_nm_film_percent": 25, "width_of_hyperbolic_range_eV": 0.0, "absorption_of_a_small_sphere_in_water_um2_per_um3": {"400 to 700 nm": 16, "700 to 1350 nm": 3.2}, "mean_interband_ε2_from_800_to_2500_nm": 37}, "structure": {"cell": {"a": 4.664, "c": 6.642}, "sites": [["Pd", "1a", 0, 0, 0], ["Au", "1d", 0.5, 0.5, 0.5], ["Sn", "4i", 0, 0.5, 0.2417]], "relaxed_in": "r²SCAN", "starting_structure": "a calculated one from the Alexandria database"}, "ground_state": {"method": "r²SCAN", "program": "dft", "energy_above_hull_meV_per_atom": 34, "magnetic_order": "none"}, "notes_on_the_results": {"notes": ["The free electrons' plasma energy is 6.77 eV (6.7 across c and 6.9 along c). With the transitions between bands, the lowest plasmon lies at 13.04 eV, where the mean ε₁ rises through zero and ε₂, with the free electrons' part, is 0.70.", "Up to 8 eV, the mean ε₂ of the transitions between bands has a local peak of 43 at 1.5 eV. It is already over 1 at 0.3 eV, the lowest energy that is looked at, so no onset is given. A clear window, in which it stays under 1 just above the plasmon, is looked for only where the plasmon lies under 5 eV.", "The absorption of a small sphere of it in water has no strong, clear peak between 0.5 and 5 eV, but rises to 95 μm² per μm³ by 5 eV. The sphere's plasmon needs ε₁ near −3.5 and a small ε₂."]}, "run_times": {"this_property": ["r²SCAN single point with independent-particle optics (6 atoms, 392 k-points, 196-point k-mesh for the optics, 94 bands, k·p interpolation between the k-points): 53 s on 4 vCPUs (AMD EPYC)."]}}